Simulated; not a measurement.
{"series": "on β-Si₃N₄(0001) with 6.0 NH₂ and 6.0 NH per nm²: first MCl₄ binds at N–H and loses Cl as HCl; and in this step NH₃ replaces the grafted group's Cl with NH₂, releasing HCl", "what_changes": "the central atom M", "about": "These values are gathered from the members' own records, and the series may have further members that aren't given here. A pair of members is compared in the methods that have both. The methods disagree on it if two put it in opposite orders, each by more than any stated margin, and it's otherwise too close to tell if one is within that margin. Signs are counted likewise. A percentage is null where the mean size is within the margin. Agreement between methods doesn't show that they're right.", "quantities": [{"quantity": "the barrier from the lowest earlier minimum on the surface to the saddle, in eV"}, {"quantity": "the largest rise on the whole way from the reactants to the products, any desorption included, in eV", "methods_and_checks": [{"for": ["Hf", "Zr"], "about": "Plane-wave PAW DFT on slabs in the DFT code, with no zero-point terms. A learned potential proposed the structures, r²SCAN+rVV10 converged them, and any other method is a single point on those. This sort of step missed our check against measurements. Against 4 measured apparent activation energies, of silanes with silica's OH and of water with Al–CH₃, with zero-point terms added, r²SCAN+rVV10 was off by 0.27 eV on average (31% of their mean size), and too low in 2. On the same structures the error was 0.26 eV (30%) in HSE06-D3(BJ), 0.28 eV (33%) in rev-vdW-DF2, 0.48 eV (56%) in RPBE. Of 5 differences over 0.3 eV between those cases, r²SCAN+rVV10 had the right sign in 3, and was off by 0.45 eV (55%) on average. One reference was measured in supercritical CO₂, and one is our slope through two measured rates. No barrier of a metal precursor, or on a nitride, was checked. As a rough test of energies, one molecule's ligand exchanges in r²SCAN+rVV10 released this share of a whole cycle's measured heat, which includes the film's condensation: 72% for Al₂O₃. RPBE has no dispersion term, so can put a state that dispersion binds, as it does a large adsorbed molecule, far too high. The methods' agreement is therefore also counted without it."}, {"for": ["Si"], "about": "Plane-wave PAW DFT on slabs in the DFT code, with no zero-point terms. A learned potential proposed the structures, r²SCAN+rVV10 converged them, and any other method is a single point on those. This sort of step missed our check against measurements. Against 4 measured apparent activation energies, of silanes with silica's OH and of water with Al–CH₃, with zero-point terms added, r²SCAN+rVV10 was off by 0.27 eV on average (31% of their mean size), and too low in 2. On the same structures the error was 0.26 eV (30%) in HSE06-D3(BJ), 0.28 eV (33%) in rev-vdW-DF2, 0.48 eV (56%) in RPBE. Of 5 differences over 0.3 eV between those cases, r²SCAN+rVV10 had the right sign in 3, and was off by 0.45 eV (55%) on average. One reference was measured in supercritical CO₂, and one is our slope through two measured rates. No barrier of a metal precursor, or on a nitride, was checked. As a rough test of energies, one molecule's ligand exchanges in r²SCAN+rVV10 released this share of a whole cycle's measured heat, which includes the film's condensation: 72% for Al₂O₃. RPBE has no dispersion term, so can put a state that dispersion binds, as it does a large adsorbed molecule, far too high. The methods' agreement is therefore also counted without it. A value “on a cluster” is a hybrid's on the slab, corrected to the named method on a cluster that is cut from it, and so isn't independent of that hybrid's."}], "members": [{"member": "Hf", "r²SCAN+rVV10": 1.73, "HSE06-D3(BJ)": 1.79, "rev-vdW-DF2": 1.65, "RPBE": 1.47, "ωB97M-V": 1.71}, {"member": "Si", "r²SCAN+rVV10": 1.14, "CCSD(T) on a cluster": 0.96, "HSE06-D3(BJ)": 1.17, "rev-vdW-DF2": 1.05, "RPBE": 0.7, "ωB97M-V": 1.01}, {"member": "Zr", "note": "Its own record lists a doubt.", "r²SCAN+rVV10": 1.84, "HSE06-D3(BJ)": 1.88, "rev-vdW-DF2": 1.75, "RPBE": 1.52, "ωB97M-V": 1.79}], "agreement": {"margin": 0.03, "all methods but RPBE and CCSD(T) on a cluster": {"on_each_member's_sign": {"agree": 3, "disagree": 0}, "on_each_pair's_order": {"agree": 3, "disagree": 0}}, "all methods": {"on_each_member's_sign": {"agree": 3, "disagree": 0}, "on_each_pair's_order": {"agree": 3, "disagree": 0}}, "HSE06-D3(BJ) against r²SCAN+rVV10": {"on_each_member's_sign": {"agree": 3, "disagree": 0}, "on_each_pair's_order": {"agree": 3, "disagree": 0}, "mean_difference": 0.0433, "mean_absolute_difference_as_percent_of_the_mean_size": 2.8, "mean_absolute_difference_in_changes_between_members_as_percent_of_their_mean_size": 4.3}, "rev-vdW-DF2 against r²SCAN+rVV10": {"on_each_member's_sign": {"agree": 3, "disagree": 0}, "on_each_pair's_order": {"agree": 3, "disagree": 0}, "mean_difference": -0.0867, "mean_absolute_difference_as_percent_of_the_mean_size": 5.5, "mean_absolute_difference_in_changes_between_members_as_percent_of_their_mean_size": 1.4}, "ωB97M-V against r²SCAN+rVV10": {"on_each_member's_sign": {"agree": 3, "disagree": 0}, "on_each_pair's_order": {"agree": 3, "disagree": 0}, "mean_difference": -0.0667, "mean_absolute_difference_as_percent_of_the_mean_size": 4.2, "mean_absolute_difference_in_changes_between_members_as_percent_of_their_mean_size": 15.7}, "RPBE against r²SCAN+rVV10": {"on_each_member's_sign": {"agree": 3, "disagree": 0}, "on_each_pair's_order": {"agree": 3, "disagree": 0}, "mean_difference": -0.34, "mean_absolute_difference_as_percent_of_the_mean_size": 21.7, "mean_absolute_difference_in_changes_between_members_as_percent_of_their_mean_size": 25.7}}}, {"quantity": "the saddle's energy from the gas, in eV"}, {"quantity": "the adsorption energy, in eV", "methods_and_checks": [{"for": ["Hf", "Zr"], "about": "Plane-wave PAW DFT on slabs in the DFT code, with no zero-point terms. A learned potential proposed the structures, r²SCAN+rVV10 converged them, and any other method is a single point on those. This sort of step missed our check against measurements. Against 4 measured apparent activation energies, of silanes with silica's OH and of water with Al–CH₃, with zero-point terms added, r²SCAN+rVV10 was off by 0.27 eV on average (31% of their mean size), and too low in 2. On the same structures the error was 0.26 eV (30%) in HSE06-D3(BJ), 0.28 eV (33%) in rev-vdW-DF2, 0.48 eV (56%) in RPBE. Of 5 differences over 0.3 eV between those cases, r²SCAN+rVV10 had the right sign in 3, and was off by 0.45 eV (55%) on average. One reference was measured in supercritical CO₂, and one is our slope through two measured rates. No barrier of a metal precursor, or on a nitride, was checked. As a rough test of energies, one molecule's ligand exchanges in r²SCAN+rVV10 released this share of a whole cycle's measured heat, which includes the film's condensation: 72% for Al₂O₃. RPBE has no dispersion term, so can put a state that dispersion binds, as it does a large adsorbed molecule, far too high. The methods' agreement is therefore also counted without it."}, {"for": ["Si"], "about": "Plane-wave PAW DFT on slabs in the DFT code, with no zero-point terms. A learned potential proposed the structures, r²SCAN+rVV10 converged them, and any other method is a single point on those. This sort of step missed our check against measurements. Against 4 measured apparent activation energies, of silanes with silica's OH and of water with Al–CH₃, with zero-point terms added, r²SCAN+rVV10 was off by 0.27 eV on average (31% of their mean size), and too low in 2. On the same structures the error was 0.26 eV (30%) in HSE06-D3(BJ), 0.28 eV (33%) in rev-vdW-DF2, 0.48 eV (56%) in RPBE. Of 5 differences over 0.3 eV between those cases, r²SCAN+rVV10 had the right sign in 3, and was off by 0.45 eV (55%) on average. One reference was measured in supercritical CO₂, and one is our slope through two measured rates. No barrier of a metal precursor, or on a nitride, was checked. As a rough test of energies, one molecule's ligand exchanges in r²SCAN+rVV10 released this share of a whole cycle's measured heat, which includes the film's condensation: 72% for Al₂O₃. RPBE has no dispersion term, so can put a state that dispersion binds, as it does a large adsorbed molecule, far too high. The methods' agreement is therefore also counted without it. A value “on a cluster” is a hybrid's on the slab, corrected to the named method on a cluster that is cut from it, and so isn't independent of that hybrid's."}], "members": [{"member": "Hf", "r²SCAN+rVV10": -0.52, "HSE06-D3(BJ)": -0.55, "rev-vdW-DF2": -0.51, "RPBE": -0.19, "ωB97M-V": -0.49}, {"member": "Si", "r²SCAN+rVV10": -0.36, "CCSD(T) on a cluster": -0.32, "HSE06-D3(BJ)": -0.33, "rev-vdW-DF2": -0.28, "RPBE": 0.24, "ωB97M-V": -0.34}, {"member": "Zr", "note": "Its own record lists a doubt.", "r²SCAN+rVV10": -0.5, "HSE06-D3(BJ)": -0.5, "rev-vdW-DF2": -0.47, "RPBE": -0.2, "ωB97M-V": -0.49}], "agreement": {"margin": 0.03, "all methods but RPBE and CCSD(T) on a cluster": {"on_each_member's_sign": {"agree": 3, "disagree": 0}, "on_each_pair's_order": {"agree": 2, "disagree": 0, "too_close_to_tell": 1}}, "all methods": {"on_each_member's_sign": {"agree": 2, "disagree": 1}, "on_each_pair's_order": {"agree": 2, "disagree": 0, "too_close_to_tell": 1}}, "HSE06-D3(BJ) against r²SCAN+rVV10": {"on_each_member's_sign": {"agree": 3, "disagree": 0}, "on_each_pair's_order": {"agree": 2, "disagree": 0, "too_close_to_tell": 1}, "mean_difference": 0.0, "mean_absolute_difference_as_percent_of_the_mean_size": 4.3, "mean_absolute_difference_in_changes_between_members_as_percent_of_their_mean_size": 37.5}, "rev-vdW-DF2 against r²SCAN+rVV10": {"on_each_member's_sign": {"agree": 3, "disagree": 0}, "on_each_pair's_order": {"agree": 2, "disagree": 0, "too_close_to_tell": 1}, "mean_difference": 0.04, "mean_absolute_difference_as_percent_of_the_mean_size": 8.7, "mean_absolute_difference_in_changes_between_members_as_percent_of_their_mean_size": 43.7}, "ωB97M-V against r²SCAN+rVV10": {"on_each_member's_sign": {"agree": 3, "disagree": 0}, "on_each_pair's_order": {"agree": 2, "disagree": 0, "too_close_to_tell": 1}, "mean_difference": 0.02, "mean_absolute_difference_as_percent_of_the_mean_size": 4.3, "mean_absolute_difference_in_changes_between_members_as_percent_of_their_mean_size": 12.5}, "RPBE against r²SCAN+rVV10": {"on_each_member's_sign": {"agree": 2, "disagree": 1}, "on_each_pair's_order": {"agree": 2, "disagree": 0, "too_close_to_tell": 1}, "mean_difference": 0.41, "mean_absolute_difference_as_percent_of_the_mean_size": 89.1, "mean_absolute_difference_in_changes_between_members_as_percent_of_their_mean_size": 187.5}}}, {"quantity": "the reaction energy, in eV", "methods_and_checks": [{"for": ["Hf", "Zr"], "about": "Plane-wave PAW DFT on slabs in the DFT code, with no zero-point terms. A learned potential proposed the structures, r²SCAN+rVV10 converged them, and any other method is a single point on those. This sort of step missed our check against measurements. Against 4 measured apparent activation energies, of silanes with silica's OH and of water with Al–CH₃, with zero-point terms added, r²SCAN+rVV10 was off by 0.27 eV on average (31% of their mean size), and too low in 2. On the same structures the error was 0.26 eV (30%) in HSE06-D3(BJ), 0.28 eV (33%) in rev-vdW-DF2, 0.48 eV (56%) in RPBE. Of 5 differences over 0.3 eV between those cases, r²SCAN+rVV10 had the right sign in 3, and was off by 0.45 eV (55%) on average. One reference was measured in supercritical CO₂, and one is our slope through two measured rates. No barrier of a metal precursor, or on a nitride, was checked. As a rough test of energies, one molecule's ligand exchanges in r²SCAN+rVV10 released this share of a whole cycle's measured heat, which includes the film's condensation: 72% for Al₂O₃. RPBE has no dispersion term, so can put a state that dispersion binds, as it does a large adsorbed molecule, far too high. The methods' agreement is therefore also counted without it."}, {"for": ["Si"], "about": "Plane-wave PAW DFT on slabs in the DFT code, with no zero-point terms. A learned potential proposed the structures, r²SCAN+rVV10 converged them, and any other method is a single point on those. This sort of step missed our check against measurements. Against 4 measured apparent activation energies, of silanes with silica's OH and of water with Al–CH₃, with zero-point terms added, r²SCAN+rVV10 was off by 0.27 eV on average (31% of their mean size), and too low in 2. On the same structures the error was 0.26 eV (30%) in HSE06-D3(BJ), 0.28 eV (33%) in rev-vdW-DF2, 0.48 eV (56%) in RPBE. Of 5 differences over 0.3 eV between those cases, r²SCAN+rVV10 had the right sign in 3, and was off by 0.45 eV (55%) on average. One reference was measured in supercritical CO₂, and one is our slope through two measured rates. No barrier of a metal precursor, or on a nitride, was checked. As a rough test of energies, one molecule's ligand exchanges in r²SCAN+rVV10 released this share of a whole cycle's measured heat, which includes the film's condensation: 72% for Al₂O₃. RPBE has no dispersion term, so can put a state that dispersion binds, as it does a large adsorbed molecule, far too high. The methods' agreement is therefore also counted without it. A value “on a cluster” is a hybrid's on the slab, corrected to the named method on a cluster that is cut from it, and so isn't independent of that hybrid's."}], "members": [{"member": "Hf", "r²SCAN+rVV10": 1.21, "HSE06-D3(BJ)": 1.24, "rev-vdW-DF2": 1.14, "RPBE": 1.19, "ωB97M-V": 1.22}, {"member": "Si", "r²SCAN+rVV10": 0.29, "CCSD(T) on a cluster": 0.25, "HSE06-D3(BJ)": 0.32, "rev-vdW-DF2": 0.28, "RPBE": 0.28, "ωB97M-V": 0.26}, {"member": "Zr", "note": "Its own record lists a doubt.", "r²SCAN+rVV10": 1.27, "HSE06-D3(BJ)": 1.27, "rev-vdW-DF2": 1.19, "RPBE": 1.21, "ωB97M-V": 1.27}], "agreement": {"margin": 0.03, "all methods but RPBE and CCSD(T) on a cluster": {"on_each_member's_sign": {"agree": 3, "disagree": 0}, "on_each_pair's_order": {"agree": 2, "disagree": 0, "too_close_to_tell": 1}}, "all methods": {"on_each_member's_sign": {"agree": 3, "disagree": 0}, "on_each_pair's_order": {"agree": 2, "disagree": 0, "too_close_to_tell": 1}}, "HSE06-D3(BJ) against r²SCAN+rVV10": {"on_each_member's_sign": {"agree": 3, "disagree": 0}, "on_each_pair's_order": {"agree": 2, "disagree": 0, "too_close_to_tell": 1}, "mean_difference": 0.02, "mean_absolute_difference_as_percent_of_the_mean_size": 2.2, "mean_absolute_difference_in_changes_between_members_as_percent_of_their_mean_size": 3.1}, "rev-vdW-DF2 against r²SCAN+rVV10": {"on_each_member's_sign": {"agree": 3, "disagree": 0}, "on_each_pair's_order": {"agree": 3, "disagree": 0}, "mean_difference": -0.0533, "mean_absolute_difference_as_percent_of_the_mean_size": 5.8, "mean_absolute_difference_in_changes_between_members_as_percent_of_their_mean_size": 7.1}, "ωB97M-V against r²SCAN+rVV10": {"on_each_member's_sign": {"agree": 3, "disagree": 0}, "on_each_pair's_order": {"agree": 3, "disagree": 0}, "mean_difference": -0.00667, "mean_absolute_difference_as_percent_of_the_mean_size": 1.4, "mean_absolute_difference_in_changes_between_members_as_percent_of_their_mean_size": 4.1}, "RPBE against r²SCAN+rVV10": {"on_each_member's_sign": {"agree": 3, "disagree": 0}, "on_each_pair's_order": {"agree": 2, "disagree": 0, "too_close_to_tell": 1}, "mean_difference": -0.03, "mean_absolute_difference_as_percent_of_the_mean_size": 3.2, "mean_absolute_difference_in_changes_between_members_as_percent_of_their_mean_size": 5.1}}}]}